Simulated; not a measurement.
{"step": "Si2H6* → SiH3SiH2* + H*", "covered_by": "Br*, 4 in the cell, or 3.6 a nm²", "face": "Mo(110)", "about": "Part of a network of reactions for the thermal atomic layer deposition of Mo on itself. The slab was cut from the crystal at rev-vdW-DF2's lattice (a = 3.149 Å), and is 6.7 Å thick, with its lowest 50% of atoms held. In rev-vdW-DF2's tests of this slab with Cl, CO and an adatom, a finer k-mesh than the energies' moved an energy of adsorption by up to 0.03 eV (1.5%), a wider cell (where the site was the same) by 0.02 eV (0.8%), and more held layers by 0.02 eV (0.9%), where the percentages are of those energies' mean size. ", "method": "Plane-wave PAW DFT in our DFT code. rev-vdW-DF2 made the structures and vibrations, from starts that learned potentials proposed, and r²SCAN+rVV10, optB88-vdW and RPBE are single points on those structures. optB88-vdW is close kin to rev-vdW-DF2, so their agreement shows little. RPBE has no dispersion, so it binds large fragments too weakly, to the slab and to each other. A star marks what is adsorbed. Energies are electronic, with no zero-point energy unless they say so. PET-MAD ran with D3 dispersion. The slab is Mo64, with its lowest 32 atoms held, in a cell of 1.12 nm² by 22.5 Å, with a dipole correction. Its k-mesh is 2×2 shifted for structures and 3×3 for energies, which are extrapolated from a Gaussian smearing of 0.2 eV. Each energy had a search for lower electronic states. rev-vdW-DF2's also tested for a magnet, and the other methods have spin only where it found one. In a bond or a structure the slab's atoms are marked (s) and the layer's (l), and z is from the slab's highest atom under the layer alone. Atoms count as bonded within 1.22 times the sum of their covalent radii plus 0.1 Å, and hollows of different stacking aren't told apart. Wavenumbers are with the slab held still, so by the reduced mass the stretch of a bond to one of its atoms is too low, by up to about half where that atom is much the lighter. The layer is held still too, so the stretch of a heavy atom's bond to one of its light atoms can be several times too low. The layer's copies are spectators, and whatever the equation names is added to them. Every structure has that same count, which stay whole on the slab but are arranged anew, and its energy is taken against the layer alone, as its own search arranged it, which needn't be the lowest way. What is added can squeeze the spectators into the rest of a small cell, which can cost more than on a wide face at this coverage. Only a metal atom that is added, bare or in a complex, may bond to spectators, and not if one of its ligands is their like. Any other bond to one counts as another species, and so as another step. Whether such a layer would form, or last at a process's temperature, isn't tested here. Each reactant and product is at its lowest found, in a cell of its own with the whole layer. But Si2H6* was sought by landing the free molecule, so a lower form may lie behind a barrier. A path may pass through such a form, and the values still count from the given one.", "the_layer_alone_in_rev-vdW-DF2": {"copies_by_their_bonds": {"Br to 3 Mo": 4}}, "search": "The learned potential PET-MAD began 18 scans and 40 guesses with the bonds half made, tried tops in 48 further arrangements of the spectators, and refined the lowest. DFT tried 2 of its lowest paths, and a lower one may exist. Moves between sites, of the spectators too, are taken to be faster than the step.", "known_errors": ["Against 15 barriers of small molecules on Ru, Rh, Ir and NiAl, derived from measurements (three are those of functionals that match molecular beams, one of them RPBE), the mean absolute error was 0.41 eV (46% of the mean size) in rev-vdW-DF2, 0.50 (55%) in r²SCAN+rVV10, 0.35 (39%) in optB88-vdW and 0.16 (18%) in RPBE. On average rev-vdW-DF2 put the 7 from the gas 0.56 eV (77%) too low, the 5 splittings on the surface 0.29 eV (31%) too low and the 3 recombinations 0.28 eV (22%) too high. In rev-vdW-DF2, 29 differences between them of over 0.2 eV (0.87 on average) were 58% off, and 86% had the right sign. So rev-vdW-DF2 missed our pass mark (0.2 eV and 25%, with differences under 50% off and 85% right in sign). RPBE met it. Trends between faces are barely tested. No measured case had a halogen, a precursor or a large ligand, or was on Mo or a silicide.", "That check is of clean faces. Among spectators only two values were checked, water's binding among O on Ru and CO's barrier to burning among O on Rh (with 0.44 of a layer, against the measured 0.5), and the mean absolute error was 0.18 eV (20% of the mean size) in rev-vdW-DF2, 0.33 (37%) in r²SCAN+rVV10, 0.18 (21%) in optB88-vdW and 0.27 (30%) in RPBE. These are too few for a pass.", "A lower arrangement may exist. A fragment that is no step's reactant has seldom had such a start.", "Of 161 random states and tops on covered faces, a search twice as long from another seed found one lower by over 0.1 eV for 29 (18%), by 1.12 eV at most, and only a higher one for 25. It found one for 1 of the 2 that had none.", "In 14 random cases with no spin in the narrower cells, VASP's r²SCAN+rVV10 gave the saddles' heights over their two ends within 0.008 eV of this program's on average (1.0% of their mean size), and 0.04 eV at worst."], "outcome": "The top is a saddle that was converged on DFT's forces, with a negative curvature along its mode. DFT relaxations from its two sides gave the structures before and after it. Those could stop at 0.05 eV/Å, so either may be a shelf and no true minimum.", "top_above_the_reactants_eV": {"covered": {"rev-vdW-DF2": 0.04, "r²SCAN+rVV10": 0.04, "optB88-vdW": 0.05, "RPBE": 0.05, "range": "0.01 eV, of values near zero (0.01 eV without RPBE)"}}, "top_above_the_free_molecule_eV": {"covered": {"rev-vdW-DF2": -3.78, "r²SCAN+rVV10": -4.3, "optB88-vdW": -3.43, "RPBE": -2.51, "range": "1.79 eV, 51% of their mean size (0.87 eV without RPBE)", "signs": "agree"}}, "entrance": "PET-MAD pressed the molecule through the layer onto the slab and lifted it off in several ways, and DFT relaxed only the highest point of the lowest one or two, with the height of its centre held and springs that keep its bonds from stretching far, which can raise it. A point whose layer then moved by over 0.8 Å is passed over, so the easiest way in may be lower. It lay 3.3 Å from the slab, and at -0.26 eV against the free molecule in rev-vdW-DF2. So no clear barrier over the gas was seen, but the potential may hide one further in.", "rates": {"about": "By transition-state theory, at kT/h over the highest in free energy of the top and the two sides, with no tunnelling, diffusion or count of equivalent paths. Where two fragments meet, a constant is per site, and is to be multiplied by both coverages. The adsorbate's atoms vibrate harmonically on a rigid slab, with imaginary modes and those under 50 cm⁻¹ raised to that, which understates the entropy of what is loosely bound. They leave out the layer's own vibrations and the entropy of its arrangements. The products apart have no energy here, so no rise to them is counted.", "°C": [200, 300, 400], "forward": {"rev-vdW-DF2_zero_point_change_to_the_top_eV": -0.05, "rev-vdW-DF2_prefactor_over_the_top_at_300_°C_per_s": "1.1e+13", "log10_rate_constant_per_s": {"rev-vdW-DF2": [13.0, 13.1, 13.1], "r²SCAN+rVV10": [13.0, 13.1, 13.1], "optB88-vdW": [13.0, 13.0, 13.1], "RPBE": [13.0, 13.1, 13.1], "range": [0.0, 0.1, 0.0], "range_without_RPBE": [0.0, 0.1, 0.0]}}, "from_the_gas": {"about": "Of an ideal gas that is trapped at every collision, and then either leaves or takes this step, on 15 sites a nm². It assumes a free way to where the path begins, which may be a ready hole in the layer, so the real chance may be orders of magnitude lower.", "collisions_per_site_and_s_at_10_Pa": [10000.0, 9300.0, 8600.0], "log10_chance_per_collision_if_the_way_in_is_free": {"rev-vdW-DF2": [0.0, 0.0, 0.0], "r²SCAN+rVV10": [0.0, 0.0, 0.0], "optB88-vdW": [0.0, 0.0, 0.0], "RPBE": [0.0, 0.0, 0.0], "range": [0.0, 0.0, 0.0], "range_without_RPBE": [0.0, 0.0, 0.0]}}}, "in_rev-vdW-DF2": {"apart": {"Si2H6*": "Si to 3 Mo (×2); H to 1 Mo (×4)", "H*": "H to 3 Mo"}, "along_the_path": {"before": {"eV_against_the_top_on_the_structures_mesh": -0.04, "parting_Si5–H6_Å": 1.74, "bonded": "Si to 3 Mo (×2); H to 1 Mo (×4)"}, "top": {"eV_against_the_top_on_the_structures_mesh": 0.0, "parting_Si5–H6_Å": 2.06, "bonded": "Si to 3 Mo; H to 1 Mo (×4); Si to 4 Mo"}, "after": {"eV_against_the_top_on_the_structures_mesh": -0.26, "parting_Si5–H6_Å": 2.88, "bonded": "Si to 3 Mo; H to 1 Mo (×3); Si to 4 Mo; H to 2 Mo"}}, "at_the_top": {"bonds_to_the_slab_Å": {"Si1–Mo(s)": [2.51, 2.54, 2.59], "H3–Mo(s)": [1.86], "H4–Mo(s)": [1.87], "Si5–Mo(s)": [2.48, 2.5, 2.63, 3.15], "H6–Mo(s)": [1.79], "H8–Mo(s)": [1.83]}, "own_bonds_Å": {"Si1–H2": 1.5, "Si1–H3": 1.68, "Si1–H4": 1.71, "Si5–H7": 1.49, "Si5–H8": 1.74}, "bader_charge_e": -1.03, "bader_charges_e": {"Si1": 1.25, "H2": -0.62, "H3": -0.56, "H4": -0.53, "Si5": 0.88, "H6": -0.34, "H7": -0.62, "H8": -0.5}, "work_function_eV": {"the_layer_alone": 4.43, "with_it": 4.47}, "wavenumbers_cm-1": "501i 135 184 201 233 290 333 350 377 418 520 540 565 593 650 954 1048 1223 1419 1440 1530 1624 2114 2137", "to_the_nearest_spectators_Å": ["H3–Br(l) 3.56", "Si5–Br(l) 4.02", "Si5–Br(l) 4.46"], "structure_Å": "Si1 0.00 0.00 1.91; H2 -0.04 0.11 3.41; H3 -1.38 -0.96 1.84; H4 1.24 -1.18 1.87; Si5 -1.16 2.75 1.85; H6 -2.98 1.80 1.70; H7 -1.31 2.76 3.33; H8 -0.76 4.45 1.79; Mo(s) -1.45 -0.94 -0.02; Mo(s) 1.35 -1.00 0.01; Mo(s) 0.39 1.63 0.05; Mo(s) -3.24 4.20 -0.02; Mo(s) -2.42 1.63 0.01; Mo(s) -0.53 4.26 -0.02; Br(l) -4.47 -2.70 2.12; Br(l) -4.31 5.22 2.15; Br(l) 3.21 3.64 2.14"}}, "notes": ["SiH3SiH2* has no energy on this layer, as no state was found in which both stay whole, with no bond between them that would count as another species.", "Past the top further bonds part, to give SiH3* + SiH2* + H*, so the path doesn't end at the equation's products."], "doubts": ["Some of these results are doubtful; see the notes after them."], "notes_on_the_results": {"doubts": ["On PET-MAD 44 of 56 starts of Si2H6* broke up, so it may split where it reaches the slab, as most of those starts put it in a ready hole in the layer. Its state is only the lowest that stayed whole."]}, "run_times": ["a search for a fragment's layers with the learned potential PET-MAD (78 atoms): 1,186 s on 16 vCPUs (AMD EPYC).", "anneals by molecular dynamics, and relaxations with a learned potential, and not DFT (68 atoms): 87 s on one shared H100.", "relaxations with a learned potential, and not DFT (68 atoms): 1 s on one shared H100.", "rev-vdW-DF2 relaxation of a slab in our DFT code, 4 runs (68 atoms): 43 to 48 s each on 16 vCPUs (AMD EPYC).", "rev-vdW-DF2 single point on a slab in our DFT code, with a search for lower electronic states, 3 runs (68 to 76 atoms): 23 to 914 s each on 16 vCPUs (AMD EPYC, Intel Xeon).", "a search for a fragment's poses with the learned potential PET-MAD (72 atoms): 119 s on 16 vCPUs (AMD EPYC).", "a search for a fragment's poses among spectators with the learned potential PET-MAD (76 atoms): 695 s on 16 vCPUs (Intel Xeon).", "a search for a step's saddles with the learned potential PET-MAD (76 atoms): 648 s on 16 vCPUs (Intel Xeon).", "rev-vdW-DF2 search for a saddle and its ends in our DFT code, with the learned potential PET-MAD choosing the steps (76 atoms): 948 s on 16 vCPUs (AMD EPYC).", "r²SCAN+rVV10 single point on a slab in our DFT code, with a search for lower electronic states, 2 runs (68 to 76 atoms): 98 to 166 s each on 16 vCPUs (AMD EPYC).", "optB88-vdW single point on a slab in our DFT code, with a search for lower electronic states, 2 runs (68 to 76 atoms): 29 to 162 s each on 16 vCPUs (AMD EPYC, Intel Xeon).", "RPBE single point on a slab in our DFT code, with a search for lower electronic states, 2 runs (68 to 76 atoms): 28 to 57 s each on 16 vCPUs (AMD EPYC).", "rev-vdW-DF2 force constants of an adsorbate by finite differences in our DFT code, 2 runs (76 atoms): 389 to 530 s each on 16 vCPUs (Intel Xeon)."]}